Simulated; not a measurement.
{"material": "amorphous LaAlO₃", "defect": "interstitial Cl", "method": "These results are calculated by density functional theory, in the hybrid HSE06 unless a key names another functional. The film is modelled by 6 periodic cells, with no surface, which were chosen from 8 for a low energy and a wide gap. First the learned potential PET-MAD-S 1.6 quenched them from the melt at about 60 K/ps, with springs to keep hot anions from pairing. r²SCAN then aged each by keeping whichever of over 100 local disturbances lowered it, and r²SCAN+rVV10 relaxed it to zero stress. Plain r²SCAN then relaxed its atoms once more. Each site is a random hollow of a cell. The film only relaxes about the defect, and isn't melted or annealed with it, so an impurity that was there during growth may be bonded otherwise. The search can move the defect by a bond or more, and to another place at each charge. Our plane-wave PAW DFT code relaxed each charge at fixed volume and spin, first in r²SCAN (500 eV) from distorted starts and from the neighbouring charges' structures, and then in HSE06 (450 eV) from the best of those, at the k-point (¼, ¼, ¼), with Γ too for the band edges. Spin–orbit coupling and zero-point motion are left out. Charged cells have Kumagai and Oba's correction, and vertical levels that of Gake et al., both in our own code, with the film's dielectric constants from perturbation theory in r²SCAN, at Γ in one to three of its cells.", "known_error": "In our tests, mostly on vacancies, H and main-group guests in oxides and nitrides, a site's thermodynamic level in HSE06 moved by 0.05 eV in VASP at the same structures (root mean square), by 0.2 in a cell four times as large, and by 0.2 with 60% more starts, which moved a mean of six sites by 0.1. Most hardly moved, and a few by 1 eV or more. Those starts moved HSE06's vertical levels by 0.4 eV, and formation energies in both HSE06 and r²SCAN by 0.2, apart from two sites in Si₃N₄. Where we compared them, HSE06's gaps of such cells lay from about 1.5 eV under measured ones (SiO₂ and AlN) to about 1 over (Nb₂O₅), so whether a level near an edge is in a real film's gap isn't settled.", "check_against_measurements": "In HSE06, eleven vertical levels in amorphous oxides were 0.9 eV from measured absorption, photoemission and detrapping energies (root mean square), which misses our bar of 0.6, though an absorption also has the attraction that these leave out. The error in a change was 1.2 eV, against 2.1 for predicting none. HSE06's thermodynamic levels in two silicate glasses failed against redox potentials in melts: under 80% of pairs were in order, and changes were worse than predicting none. A melt compensates each charge and these cells don't, and the errors follow the defect's charge, by about 1 eV for each unit.", "definitions": "A level is the Fermi level at which two relaxed charges are equal in energy, whatever barrier lies between them. A vertical level keeps the atoms of its first charge, and has no attraction between electron and hole. Each method's edges are its own highest filled and lowest empty levels of the same cell with nothing added. They can be tail states, and they and the film's own traps can lie on the miscoordinated atoms that a fast quench leaves. U is the level at which a charge gains an electron less that at which it loses one. It is given only at sites where every carrier is on or beside the defect, so its mean needn't be the difference of the mean levels. A carrier counts as spread if under about half of it lies in a sphere of 15 atoms' volume. So small a cell can't hold a shallow, hydrogen-like state. A state with no unpaired electron is spin-restricted. Each method has its own state of each charge, which is the lowest that it found, except that one with a spread carrier has to be 0.7 eV lower to count, and one with a carrier trapped elsewhere 0.5 eV. Charges that weren't tried can be lower, as the film itself can trap further carriers. A bond is any contact within 0.45 Å of the covalent radii's sum that no third atom bridges at over 80°. Formation energies have the Fermi level at the method's own valence edge, and exchange atoms with Cl₂ molecules. They leave out what the glass itself gained, where undoing the defect shows a gain. An atom's spin or share is that in its Voronoi cell.", "charges_tried": ["+1", "0", "−1"], "site": "6 of 6", "place_angstrom": [4.38, 1.96, 3.02], "the_host_cells_atoms_by_number_of_bonds_in_r2scan": {"Al": {"4": 16, "5": 5}, "La": {"6": 9, "7": 7, "8": 5}, "O": {"3": 21, "4": 41, "5": 1}}, "structure_before_relaxing_made_from_the_r2scan_host": {"lattice_angstrom": [[11.279, -0.109, -0.594], [-0.114, 11.239, 0.121], [-0.589, 0.108, 11.997]], "positions_angstrom": {"Al1": [9.94, 8.57, 10.46], "Al2": [1.31, 3.86, 5.98], "Al3": [10.45, 3.43, 3.3], "Al4": [5.85, 9.24, 1.19], "Al5": [0.14, 8.69, 5.21], "Al6": [9.59, 3.07, 6.33], "Al7": [3.1, 6.09, 8.29], "Al8": [7.46, 5.96, 12.18], "Al9": [9.51, 1.26, 1.74], "Al10": [6.97, 2.63, 9.95], "Al11": [7.73, 1.95, 4.01], "Al12": [1.02, 6.56, 10.64], "Al13": [4.09, 8.03, -1.28], "Al14": [3.2, 5.83, 5.51], "Al15": [5.57, 4.39, 4.13], "Al16": [6.9, 6.48, 2.33], "Al17": [8.65, 10.23, 0.07], "Al18": [3.39, 0.26, 1.31], "Al19": [0.38, 6.06, 7.49], "Al20": [2.9, 1.43, 7.67], "Al21": [5.07, 5.32, 10.15], "La22": [3.29, 6.24, 1.86], "La23": [3.0, 9.24, 7.44], "La24": [2.47, 3.36, 10.62], "La25": [6.49, 8.39, 9.4], "La26": [5.67, 3.47, 7.23], "La27": [9.36, 8.52, 7.25], "La28": [5.06, 0.09, 10.19], "La29": [9.08, 5.77, 5.07], "La30": [-0.38, 6.76, 2.0], "La31": [3.41, 9.26, 3.7], "La32": [6.19, -0.03, 6.46], "La33": [8.96, 0.56, 8.91], "La34": [5.91, 2.95, 1.12], "La35": [8.55, 9.72, 3.63], "La36": [10.47, 3.39, 11.4], "La37": [0.28, 0.66, 5.88], "La38": [0.44, 10.24, 2.09], "La39": [1.14, 11.13, 10.22], "La40": [2.35, 2.95, 2.93], "La41": [5.87, 7.34, 5.69], "La42": [8.49, 5.42, 9.06], "O43": [10.05, 6.24, 7.57], "O44": [7.8, 10.11, 7.71], "O45": [4.28, 4.52, 11.52], "O46": [10.02, 9.05, 0.05], "O47": [1.57, 4.68, 1.62], "O48": [5.45, 8.87, -0.49], "O49": [0.56, 2.77, 4.67], "O50": [4.42, 1.54, 6.82], "O51": [6.34, 4.17, 9.41], "O52": [10.55, 2.68, 1.72], "O53": [10.29, 0.15, 2.89], "O54": [5.69, 7.78, 2.22], "O55": [6.78, 5.72, 3.92], "O56": [6.08, 1.93, 11.24], "O57": [4.24, 6.98, 9.54], "O58": [7.68, 0.33, 4.65], "O59": [6.68, 1.51, 8.58], "O60": [2.32, 4.55, 4.65], "O61": [10.34, 9.75, 5.46], "O62": [2.46, 0.36, 2.83], "O63": [4.8, 9.48, 5.58], "O64": [2.11, 10.65, 0.44], "O65": [2.74, 9.44, 9.84], "O66": [7.03, 6.85, 7.61], "O67": [8.15, 7.94, 5.11], "O68": [3.2, 1.43, 9.42], "O69": [1.76, 11.21, 7.68], "O70": [3.74, 1.91, 0.81], "O71": [6.9, 5.05, 1.28], "O72": [7.93, 1.84, 2.27], "O73": [5.0, 10.03, 8.38], "O74": [-0.17, 7.5, 11.46], "O75": [1.76, 8.05, 2.31], "O76": [3.71, 7.02, 6.89], "O77": [9.73, 0.44, 0.22], "O78": [6.35, 2.88, 4.53], "O79": [10.95, 4.28, 6.1], "O80": [9.6, 5.23, -0.3], "O81": [10.29, 5.15, 3.21], "O82": [9.19, 2.9, 4.52], "O83": [7.48, 9.91, 1.35], "O84": [4.47, 4.18, 2.79], "O85": [6.51, 6.32, 10.75], "O86": [10.36, 9.87, 9.31], "O87": [1.48, 6.78, 8.87], "O88": [7.29, 10.44, 10.52], "O89": [0.49, 1.96, 10.84], "O90": [10.61, 8.47, 3.05], "O91": [1.66, 9.57, 5.23], "O92": [8.7, 2.83, 9.94], "O93": [10.01, 1.5, 6.92], "O94": [2.48, 7.03, 11.57], "O95": [4.65, 10.42, 1.75], "O96": [8.7, 7.77, 9.56], "O97": [3.88, 4.6, 8.82], "O98": [0.07, 7.25, 6.17], "O99": [4.83, 4.97, 5.63], "O100": [0.63, 4.86, 10.64], "O101": [8.22, 4.0, 6.88], "O102": [8.39, 7.03, 1.53], "O103": [3.68, 6.97, 4.21], "O104": [1.99, 5.31, 6.94], "O105": [1.78, 2.51, 6.96], "Cl106": [4.38, 1.96, 3.02]}}, "gap_in_hse06_ev": 5.2, "gap_in_r2scan_ev": 4.15, "levels": [{"charges": "+1/0", "above_valence_edge_in_hse06_ev": 1.37, "below_conduction_edge_in_hse06_ev": 3.83, "above_valence_edge_in_r2scan_ev": 0.53}, {"charges": "0/−1", "above_valence_edge_in_hse06_ev": 0.89, "below_conduction_edge_in_hse06_ev": 4.31, "above_valence_edge_in_r2scan_ev": 0.31}, {"charges": "+1/−1", "above_valence_edge_in_hse06_ev": 1.13, "below_conduction_edge_in_hse06_ev": 4.07, "above_valence_edge_in_r2scan_ev": 0.42}], "vertical_levels": [{"from_charge": "+1", "to_charge": "0", "above_valence_edge_in_hse06_ev": 4.55, "below_conduction_edge_in_hse06_ev": 0.65}, {"from_charge": "0", "to_charge": "−1", "above_valence_edge_in_hse06_ev": 2.85, "below_conduction_edge_in_hse06_ev": 2.35}], "u_by_charge_in_hse06_ev": {"0": -0.48}, "states_in_hse06": [{"charge": "+1", "unpaired_electrons": 0, "carriers": "on or beside the defect", "lowest_of_the_charges_tried_at_fermi_levels": "below 1.13 eV", "formation_energy_in_hse06_ev": -0.94, "formation_energy_in_r2scan_ev": -0.61, "correction_included_in_hse06_ev": 0.25, "bonds_of_the_added_Cl": "O at 1.75, La at 3.12, La at 3.50 Å", "new_bonds_between_anions": ["O50–Cl106 at 1.75 Å"], "other_minima": [{"uncorrected_energy_over_this_in_hse06_ev": 0.43, "unpaired_electrons": 2, "carriers": "some trapped elsewhere in the film"}], "unpaired_electrons_tried_in_either_method": [0, 2], "starts": {"HSE06": 2, "r²SCAN": 18}, "largest_force_ev_per_angstrom": 0.008, "relaxed_positions_of_atoms_that_moved_over_0.15_angstrom": {"Al20": [2.73, 1.39, 7.7], "La26": [5.8, 3.56, 7.19], "O47": [1.5, 4.84, 1.7], "O50": [4.18, 1.42, 6.55], "Cl106": [3.54, 1.05, 4.96]}}, {"charge": "0", "unpaired_electrons": 1, "carriers": "on or beside the defect", "formation_energy_in_hse06_ev": 0.43, "formation_energy_in_r2scan_ev": -0.08, "bonds_of_the_added_Cl": "La at 3.02, La at 3.28, La at 3.50 Å", "atoms_with_most_spin": [{"atom": "O50", "spin": 0.5, "from_the_added_atom_angstrom": 2.3, "bonds": "Al at 1.77, La at 2.42, La at 2.47 Å"}, {"atom": "Cl106", "spin": 0.39}], "unpaired_electrons_tried_in_either_method": [1], "starts": {"HSE06": 1, "r²SCAN": 22}, "largest_force_ev_per_angstrom": 0.019, "relaxed_positions_of_atoms_that_moved_over_0.15_angstrom": {"La26": [5.83, 3.59, 7.22], "O50": [4.46, 1.6, 7.02], "O62": [2.31, 0.32, 2.7], "Cl106": [3.69, 1.09, 4.88]}}, {"charge": "−1", "unpaired_electrons": 0, "lowest_of_the_charges_tried_at_fermi_levels": "above 1.13 eV", "formation_energy_in_hse06_ev": 1.32, "formation_energy_in_r2scan_ev": 0.23, "correction_included_in_hse06_ev": -0.03, "bonds_of_the_added_Cl": "La at 3.04, La at 3.12, La at 3.24, La at 3.35 Å", "unpaired_electrons_tried_in_either_method": [0], "starts": {"HSE06": 1, "r²SCAN": 16}, "largest_force_ev_per_angstrom": 0.03, "relaxed_positions_of_atoms_that_moved_over_0.15_angstrom": {"Al4": [5.77, 9.11, 1.13], "Al18": [3.3, 0.14, 1.22], "La40": [2.55, 2.81, 3.0], "O47": [1.79, 4.37, 1.53], "O50": [4.46, 1.6, 6.96], "O54": [5.6, 7.59, 2.03], "O58": [7.81, 0.4, 4.85], "O62": [2.24, 0.3, 2.66], "O64": [1.97, 10.57, 0.36], "O70": [3.79, 1.74, 0.7], "O71": [7.0, 4.91, 1.28], "O77": [9.67, 0.33, 0.37], "O78": [6.57, 3.09, 4.77], "O95": [4.45, 10.16, 1.63], "Cl106": [4.85, 0.97, 3.74]}}]}